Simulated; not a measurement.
{"formula": "Y6C2AsS3", "space_group": "C2/m", "property": "Bader charges", "method": {"name": "r²SCAN, with Bader's analysis of the density", "program": "our DFT code", "known_error": "In our tests on over 100 crystals, our DFT code's and VASP's mean charges of an element differed by 0.01 e in the median, and by about 0.3 e at most, in perchlorates, where our DFT code's match a calculation with all the electrons."}, "notes": ["A Bader charge is not an oxidation state: in a salt it's usually smaller, and in an alloy it also counts how the atoms share the space.", "Our own script averages the atoms' charges, and gives any maximum of the density on a bond between two like atoms of a non-metal or metalloid to those atoms.", "Electrons between the atoms, as in an electride, count as an atom's unless the density has a maximum there."], "values": {"mean_charges_e": {"Y": 1.84, "C": -2.32, "As": -1.85, "S": -1.52}, "mean_basin_volumes_Å3": {"Y": 14.7, "C": 21.9, "As": 29.7, "S": 27.6}}, "structure": {"cell": {"a": 16.885, "b": 3.82, "c": 7.826, "beta": 104.04}, "sites": [["Y", "4i", 0.1707, 0, 0.118], ["Y", "4i", 0.1767, 0, 0.564], ["Y", "4i", 0.4843, 0, 0.7386], ["C", "4i", 0.3305, 0, 0.6621], ["As", "2a", 0, 0, 0], ["S", "2c", 0, 0, 0.5], ["S", "4i", 0.3365, 0, 0.1675]], "relaxed_in": "r²SCAN", "starting_structure": "a calculated one from the Alexandria database"}, "ground_state": {"method": "r²SCAN", "program": "our DFT code", "energy_above_hull_meV_per_atom": 34, "magnetic_order": "none"}, "run_times": {"this_property": ["Our DFT code, r²SCAN single point with Bader charges (12 atoms, 392 k-points): 14 s on 16 vCPUs (AMD EPYC)."]}}